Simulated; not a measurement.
{"material": "amorphous Tm₀.₇Al₀.₃O₀.₉₁N₀.₃₉ on SiGe₃", "family": "amorphous insulators on silicon, germanium and other cubic channels", "design": {"channel": "SiGe3", "host": "Tm", "guest": "Al", "share": 0.3, "nitrogen": 0.3}, "what": "one periodic stack of amorphous Tm₀.₇Al₀.₃O₀.₉₁N₀.₃₉ and SiGe₃(001), with two interfaces", "formula": "Al17Tm39Ge64N26O61Si24", "method": "A stack is periodic, with two abrupt interfaces on SiGe₃(001), and has no native oxide, interlayer, hydrogen or fixed charge. The insulator has just enough extra anions to take the electrons of the faces' cut bonds. The channel is an unstrained, ordered cell of eight atoms, and not a random alloy. The insulator was melted and quenched between the faces by the learned potential PET-MAD, with every mass set to 25 u, under restraints that keep the channel whole, its back bonds free of anions, the anions apart and the film unpolarised. Then r²SCAN relaxed it for up to about eight steps at one k-point, with the channel's inner planes held, and lined up the two sides by the potentials at their atoms. The insulator's edges are medians over 6 cells of the glass alone, which PET-MAD quenched and r²SCAN relaxed. They are from PBE0 with 1/ε∞ of exact exchange, in one snapshot of PET-MAD's zero-point and 300 K vibrations. The channel's edges are HSE06's at r²SCAN's lattice, with the valence edge raised as spin–orbit coupling raises r²SCAN's. The code is our DFT code, but for the channel's lattice and spin–orbit shift and the glass's ε∞, which are VASP's.", "check_against_measurements": {"summary": "This method failed its check, against internal photoemission from one group on 12 channels and photoemission from seven groups on silicon. Between channels, a change in the insulator's conduction edge over the channel's valence edge was 0.68 eV off (root mean square), where 0.5 was allowed and predicting no change gives 0.70. A change of insulator was 0.69 eV off for electrons, against 0.64, and 0.87 for holes, against 0.92. Without silica, both were about twice as far off as predicting no change. Against internal photoemission, the conduction edges of insulators other than silica lay 0.5 eV too low on silicon, on average, and 0.5 eV too high on germanium. Barriers for holes were 0.7 eV too high on average, and Al₂O₃'s and HfO₂'s on silicon 0.9 to 2.3 eV too high. Nine of the alloy channels weren't compared, SiGe among them. The channel's gap, which the barrier for electrons subtracts, is unchecked, as are the density, the permittivity and the bonds.", "properties": {}}, "known_limit": "Where our DFT code holds a lanthanide's 4f shell in the core, it uses pslibrary's PAW files with an added f projector. That projector was set by agreement with VASP, so a repeat in VASP isn't wholly independent.", "caveats": ["The potential feels no long-range field, and it sets where the ions near the interface end up, and so the interface's dipole. Melting eight pairs again in r²SCAN moved their mean barriers by up to 0.7 eV, and the standard errors leave that out.", "A stack has a gap if r²SCAN gives it over 0.3 eV at its one k-point. The others are averaged in, and the mean is unsound if they are the majority.", "The learned potential treated Tm as Lu. DFT has Tm with its 4f shell in the core, so the edges leave out any 4f levels.", "By our own rule, a cell is partly crystallised if its cations' strongest Bragg peak is over half a perfect crystal's. Glassy ones have 0.15 to 0.4 of it, and some lie between.", "The hybrid's gaps of these glasses can miss those of real films by about 2 eV either way. Silica's is 9.9 eV against a measured 8.9 (Afanas'ev and Stesmans, 2000)."], "this_stack": {"electron_barrier_ev": 1.856, "hole_barrier_ev": 1.529, "r2scan_gap_at_one_k_point_ev": 1.042}, "mean_of_all_stacks": {"electron_barrier_ev": 2.014, "hole_barrier_ev": 1.37, "percent_with_a_gap": 50.0}, "partly_crystallised": false, "strongest_bragg_peak_of_the_cations": 0.209, "mean_atom_of_the_channel_faces": {"bonds_to_insulator_anions": 2.0, "bonds_to_insulator_cations": 0.062, "bonds_along_the_face": 0.0, "share_with_under_four_bonds": 0.0}, "largest_force_left_ev_angstrom": 0.05, "quench_ps": 13.8, "structure_from_learned_potential": {"lattice_angstrom": [[11.229, 0.0, 0.0], [0.0, 11.229, 0.0], [0.0, 0.0, 31.244]], "sites_fractional": [["Ge", 0.0243, 0.0076, 0.4481], ["Ge", 0.2234, 0.2237, 0.4499], ["Ge", 0.9993, 0.4583, 0.4559], ["Ge", 0.2821, 0.7661, 0.4473], ["Ge", 0.4803, 0.981, 0.444], ["Ge", 0.7571, 0.2625, 0.4411], ["Ge", 0.5232, 0.4994, 0.451], ["Ge", 0.7181, 0.7277, 0.4493], ["Ge", 0.3669, 0.1227, 0.4026], ["Ge", 0.3749, 0.6079, 0.4061], ["Ge", 0.8713, 0.1092, 0.4041], ["Ge", 0.8808, 0.6171, 0.4124], ["Si", 0.1262, 0.366, 0.4031], ["Si", 0.1356, 0.8712, 0.4036], ["Si", 0.6275, 0.3802, 0.3987], ["Si", 0.6244, 0.8713, 0.402], ["Si", 0.2467, 0.9979, 0.3584], ["Si", 0.2455, 0.4948, 0.3605], ["Si", 0.7453, 0.9939, 0.3591], ["Si", 0.756, 0.5048, 0.3602], ["Ge", 0.9963, 0.2448, 0.36], ["Ge", 0.0006, 0.7466, 0.363], ["Ge", 0.4991, 0.2498, 0.3595], ["Ge", 0.4966, 0.7435, 0.3603], ["Ge", 0.1264, 0.1236, 0.3145], ["Ge", 0.3736, 0.3764, 0.3145], ["Ge", 0.1264, 0.6236, 0.3145], ["Ge", 0.3736, 0.8764, 0.3145], ["Ge", 0.6264, 0.1236, 0.3145], ["Ge", 0.8736, 0.3764, 0.3145], ["Ge", 0.6264, 0.6236, 0.3145], ["Ge", 0.8736, 0.8764, 0.3145], ["Ge", 0.0014, 0.9986, 0.2685], ["Ge", 0.2486, 0.2514, 0.2685], ["Ge", 0.0014, 0.4986, 0.2685], ["Ge", 0.2486, 0.7514, 0.2685], ["Ge", 0.5014, 0.9986, 0.2685], ["Ge", 0.7486, 0.2514, 0.2685], ["Ge", 0.5014, 0.4986, 0.2685], ["Ge", 0.7486, 0.7514, 0.2685], ["Ge", 0.3736, 0.1236, 0.2236], ["Ge", 0.3736, 0.6236, 0.2236], ["Ge", 0.8736, 0.1236, 0.2236], ["Ge", 0.8736, 0.6236, 0.2236], ["Si", 0.1264, 0.3764, 0.2236], ["Si", 0.1264, 0.8764, 0.2236], ["Si", 0.6264, 0.3764, 0.2236], ["Si", 0.6264, 0.8764, 0.2236], ["Si", 0.2486, 0.9986, 0.1797], ["Si", 0.2486, 0.4986, 0.1797], ["Si", 0.7486, 0.9986, 0.1797], ["Si", 0.7486, 0.4986, 0.1797], ["Ge", 0.0014, 0.2514, 0.1797], ["Ge", 0.0014, 0.7514, 0.1797], ["Ge", 0.5014, 0.2514, 0.1797], ["Ge", 0.5014, 0.7514, 0.1797], ["Ge", 0.1264, 0.1236, 0.1348], ["Ge", 0.3736, 0.3764, 0.1348], ["Ge", 0.1264, 0.6236, 0.1348], ["Ge", 0.3736, 0.8764, 0.1348], ["Ge", 0.6264, 0.1236, 0.1348], ["Ge", 0.8736, 0.3764, 0.1348], ["Ge", 0.6264, 0.6236, 0.1348], ["Ge", 0.8736, 0.8764, 0.1348], ["Ge", 0.9973, 0.0032, 0.0858], ["Ge", 0.2453, 0.2526, 0.0901], ["Ge", 0.0076, 0.4953, 0.0888], ["Ge", 0.2537, 0.7533, 0.085], ["Ge", 0.5057, 0.9941, 0.0854], ["Ge", 0.7537, 0.2456, 0.0869], ["Ge", 0.4942, 0.5084, 0.0911], ["Ge", 0.7544, 0.7493, 0.0888], ["Ge", 0.3523, 0.1146, 0.0453], ["Ge", 0.3922, 0.6336, 0.0387], ["Ge", 0.8805, 0.131, 0.0336], ["Ge", 0.8679, 0.606, 0.0461], ["Si", 0.1479, 0.3905, 0.0432], ["Si", 0.1246, 0.8799, 0.0413], ["Si", 0.6228, 0.3848, 0.0526], ["Si", 0.6569, 0.8824, 0.0393], ["Si", 0.1944, 0.0362, 0.994], ["Si", 0.2975, 0.4823, 0.9955], ["Si", 0.8098, 0.959, 0.9854], ["Si", 0.7239, 0.5001, 0.0022], ["Ge", 0.0298, 0.2729, 0.9958], ["Ge", 0.9943, 0.7358, 0.0044], ["Ge", 0.4846, 0.2639, 0.0156], ["Ge", 0.5618, 0.7336, 0.9964], ["O", 0.5645, 0.2771, 0.6516], ["Tm", 0.773, 0.0915, 0.6094], ["Tm", 0.1947, 0.4214, 0.6306], ["Tm", 0.1341, 0.5559, 0.7151], ["N", 0.2828, 0.244, 0.7598], ["O", 0.6334, 0.0324, 0.6506], ["N", 0.5354, 0.0604, 0.9022], ["O", 0.3009, 0.2552, 0.9034], ["Al", 0.9212, 0.6236, 0.7674], ["Al", 0.6769, 0.6305, 0.7265], ["O", 0.2925, 0.4817, 0.5601], ["N", 0.9468, 0.1525, 0.6372], ["N", 0.0069, 0.8554, 0.8697], ["O", 0.511, 0.4331, 0.5036], ["Tm", 0.7086, 0.3788, 0.7521], ["Al", 0.6398, 0.6224, 0.6381], ["N", 0.7875, 0.6642, 0.6132], ["O", 0.3894, 0.8688, 0.4696], ["N", 0.2599, 0.5366, 0.9458], ["Tm", 0.3944, 0.6871, 0.7277], ["N", 0.1029, 0.3661, 0.693], ["O", 0.5661, 0.1496, 0.987], ["Tm", 0.9223, 0.6941, 0.8937], ["O", 0.4661, 0.0902, 0.798], ["Tm", 0.6384, 0.1653, 0.7016], ["O", 0.1351, 0.3095, 0.5795], ["Tm", 0.1775, 0.9393, 0.8902], ["N", 0.7293, 0.26, 0.8081], ["O", 0.8116, 0.2685, 0.8953], ["Al", 0.4294, 0.1754, 0.7513], ["N", 0.786, 0.2886, 0.6993], ["N", 0.0722, 0.2938, 0.8361], ["Al", 0.286, 0.9427, 0.588], ["O", 0.3338, 0.5043, 0.729], ["Tm", 0.3697, 0.4055, 0.7864], ["O", 0.3642, 0.5023, 0.6353], ["Al", 0.9034, 0.9781, 0.8895], ["N", 0.0511, 0.5582, 0.8755], ["O", 0.4185, 0.8802, 0.7365], ["O", 0.3088, 0.7222, 0.7854], ["N", 0.7846, 0.9947, 0.9327], ["Tm", 0.4327, 0.142, 0.632], ["O", 0.0538, 0.5507, 0.7855], ["N", 0.6091, 0.624, 0.4674], ["O", 0.7117, 0.2478, 0.5833], ["N", 0.7285, 0.7263, 0.8788], ["Tm", 0.4661, 0.4097, 0.6856], ["Tm", 0.8756, 0.8436, 0.5432], ["O", 0.7411, 0.7852, 0.5033], ["O", 0.7783, 0.3895, 0.9745], ["O", 0.5806, 0.8855, 0.827], ["Tm", 0.379, 0.6976, 0.9205], ["O", 0.8834, 0.7612, 0.791], ["O", 0.4504, 0.0935, 0.7032], ["O", 0.0707, 0.4457, 0.5075], ["N", 0.0238, 0.8548, 0.644], ["Al", 0.6617, 0.6102, 0.9127], ["Tm", 0.6751, 0.1728, 0.9331], ["Al", 0.0634, 0.0825, 0.528], ["O", 0.5256, 0.7329, 0.6581], ["O", 0.4367, 0.2782, 0.5766], ["O", 0.0155, 0.0886, 0.884], ["N", 0.6439, 0.5184, 0.6867], ["Tm", 0.9654, 0.2233, 0.7029], ["Tm", 0.4098, 0.6813, 0.6074], ["O", 0.0133, 0.7109, 0.5473], ["Tm", 0.0892, 0.0281, 0.6374], ["Tm", 0.4194, 0.1656, 0.862], ["Al", 0.4329, 0.4345, 0.5848], ["Al", 0.2177, 0.2507, 0.7051], ["Al", 0.1996, 0.3818, 0.5324], ["O", 0.2153, 0.7066, 0.4927], ["O", 0.7738, 0.5633, 0.7688], ["N", 0.122, 0.1182, 0.4743], ["Al", 0.0981, 0.527, 0.9315], ["O", 0.4701, 0.3513, 0.8414], ["O", 0.7408, 0.9576, 0.5659], ["N", 0.2342, 0.7327, 0.6891], ["N", 0.1177, 0.1492, 0.9728], ["O", 0.7744, 0.5009, 0.8976], ["N", 0.5122, 0.8209, 0.9484], ["Al", 0.9918, 0.2574, 0.5962], ["O", 0.3164, 0.277, 0.6616], ["O", 0.3982, 0.3757, 0.9824], ["O", 0.5248, 0.054, 0.492], ["N", 0.0182, 0.3768, 0.9447], ["O", 0.2523, 0.4928, 0.8311], ["N", 0.5283, 0.3084, 0.7439], ["Al", 0.0949, 0.4518, 0.8324], ["Tm", 0.1578, 0.1409, 0.7964], ["Tm", 0.117, 0.2393, 0.9045], ["O", 0.9, 0.8456, 0.9791], ["O", 0.567, 0.6731, 0.7635], ["O", 0.4277, 0.003, 0.5769], ["Tm", 0.5667, 0.9196, 0.5416], ["O", 0.9732, 0.1107, 0.7774], ["O", 0.7293, 0.7696, 0.707], ["Tm", 0.816, 0.3249, 0.5331], ["O", 0.1552, 0.024, 0.5689], ["Tm", 0.2471, 0.9253, 0.7111], ["N", 0.5669, 0.5237, 0.5962], ["O", 0.2896, 0.2892, 0.4976], ["Tm", 0.3796, 0.8914, 0.8093], ["O", 0.1632, 0.9398, 0.7775], ["O", 0.5193, 0.7483, 0.5581], ["O", 0.6848, 0.2426, 0.4913], ["O", 0.2629, 0.9675, 0.9535], ["O", 0.1391, 0.1076, 0.7013], ["O", 0.8185, 0.0078, 0.841], ["O", 0.6791, 0.0128, 0.7422], ["O", 0.2829, 0.9916, 0.6428], ["N", 0.2456, 0.7809, 0.5885], ["Tm", 0.4526, 0.0054, 0.961], ["Tm", 0.6952, 0.7412, 0.8104], ["Tm", 0.9291, 0.567, 0.5814], ["N", 0.2966, 0.7971, 0.8714], ["Tm", 0.6347, 0.8914, 0.8957], ["O", 0.5118, 0.5753, 0.8964], ["Al", 0.1468, 0.7436, 0.6388], ["O", 0.9028, 0.3856, 0.5999], ["O", 0.0223, 0.6559, 0.9548], ["O", 0.266, 0.0541, 0.8469], ["Tm", 0.8826, 0.7454, 0.6674], ["Tm", 0.1906, 0.6752, 0.8329], ["O", 0.9795, 0.9598, 0.5032], ["N", 0.6562, 0.6107, 0.973], ["Tm", 0.659, 0.3729, 0.8589], ["O", 0.8825, 0.3465, 0.4645], ["Al", 0.8597, 0.3918, 0.9264], ["Tm", 0.7249, 0.3766, 0.6378], ["Tm", 0.4945, 0.2436, 0.5144], ["Tm", 0.4042, 0.4106, 0.9078], ["Tm", 0.8995, 0.2017, 0.8342], ["Al", 0.165, 0.7252, 0.5431], ["O", 0.9606, 0.6344, 0.7139], ["O", 0.9527, 0.1809, 0.5478], ["O", 0.0907, 0.5899, 0.6311], ["O", 0.8066, 0.5116, 0.533], ["Tm", 0.6425, 0.6066, 0.5377], ["Tm", 0.6575, 0.0657, 0.8042], ["Tm", 0.5822, 0.8986, 0.698], ["Tm", 0.9772, 0.9226, 0.8001], ["O", 0.5688, 0.3163, 0.9135]]}, "structure_after_r2scan": {"lattice_angstrom": [[11.229, 0.0, 0.0], [0.0, 11.229, 0.0], [0.0, 0.0, 31.244]], "sites_fractional": [["Ge", 0.024, 0.0078, 0.4467], ["Ge", 0.2197, 0.2287, 0.4499], ["Ge", 0.9953, 0.463, 0.4524], ["Ge", 0.2825, 0.7691, 0.4469], ["Ge", 0.4798, 0.9868, 0.4448], ["Ge", 0.7611, 0.2626, 0.4357], ["Ge", 0.5265, 0.499, 0.4514], ["Ge", 0.7136, 0.7305, 0.4521], ["Ge", 0.3659, 0.1274, 0.4039], ["Ge", 0.3747, 0.6061, 0.4076], ["Ge", 0.8734, 0.107, 0.4022], ["Ge", 0.8774, 0.6236, 0.4134], ["Si", 0.1256, 0.3684, 0.402], ["Si", 0.1375, 0.8735, 0.4029], ["Si", 0.6281, 0.3831, 0.3977], ["Si", 0.6245, 0.8739, 0.4037], ["Si", 0.2491, 0.0012, 0.3582], ["Si", 0.2464, 0.4965, 0.3597], ["Si", 0.7442, 0.9927, 0.3584], ["Si", 0.7572, 0.5077, 0.3597], ["Ge", 0.9974, 0.2456, 0.359], ["Ge", 0.001, 0.7478, 0.3626], ["Ge", 0.4993, 0.2507, 0.3592], ["Ge", 0.4972, 0.7438, 0.3611], ["Ge", 0.1264, 0.1236, 0.3145], ["Ge", 0.3736, 0.3764, 0.3145], ["Ge", 0.1264, 0.6236, 0.3145], ["Ge", 0.3736, 0.8764, 0.3145], ["Ge", 0.6264, 0.1236, 0.3145], ["Ge", 0.8736, 0.3764, 0.3145], ["Ge", 0.6264, 0.6236, 0.3145], ["Ge", 0.8736, 0.8764, 0.3145], ["Ge", 0.0014, 0.9986, 0.2685], ["Ge", 0.2486, 0.2514, 0.2685], ["Ge", 0.0014, 0.4986, 0.2685], ["Ge", 0.2486, 0.7514, 0.2685], ["Ge", 0.5014, 0.9986, 0.2685], ["Ge", 0.7486, 0.2514, 0.2685], ["Ge", 0.5014, 0.4986, 0.2685], ["Ge", 0.7486, 0.7514, 0.2685], ["Ge", 0.3736, 0.1236, 0.2236], ["Ge", 0.3736, 0.6236, 0.2236], ["Ge", 0.8736, 0.1236, 0.2236], ["Ge", 0.8736, 0.6236, 0.2236], ["Si", 0.1264, 0.3764, 0.2236], ["Si", 0.1264, 0.8764, 0.2236], ["Si", 0.6264, 0.3764, 0.2236], ["Si", 0.6264, 0.8764, 0.2236], ["Si", 0.2486, 0.9986, 0.1797], ["Si", 0.2486, 0.4986, 0.1797], ["Si", 0.7486, 0.9986, 0.1797], ["Si", 0.7486, 0.4986, 0.1797], ["Ge", 0.0014, 0.2514, 0.1797], ["Ge", 0.0014, 0.7514, 0.1797], ["Ge", 0.5014, 0.2514, 0.1797], ["Ge", 0.5014, 0.7514, 0.1797], ["Ge", 0.1264, 0.1236, 0.1348], ["Ge", 0.3736, 0.3764, 0.1348], ["Ge", 0.1264, 0.6236, 0.1348], ["Ge", 0.3736, 0.8764, 0.1348], ["Ge", 0.6264, 0.1236, 0.1348], ["Ge", 0.8736, 0.3764, 0.1348], ["Ge", 0.6264, 0.6236, 0.1348], ["Ge", 0.8736, 0.8764, 0.1348], ["Ge", 0.9938, 0.0054, 0.0862], ["Ge", 0.2423, 0.2552, 0.0909], ["Ge", 0.005, 0.4973, 0.0891], ["Ge", 0.2516, 0.7546, 0.0858], ["Ge", 0.5023, 0.997, 0.0858], ["Ge", 0.75, 0.2479, 0.0872], ["Ge", 0.4916, 0.5105, 0.0918], ["Ge", 0.752, 0.7506, 0.0892], ["Ge", 0.3461, 0.116, 0.0457], ["Ge", 0.387, 0.6342, 0.0389], ["Ge", 0.8746, 0.134, 0.0333], ["Ge", 0.8622, 0.6051, 0.046], ["Si", 0.1422, 0.3896, 0.0433], ["Si", 0.1207, 0.88, 0.0421], ["Si", 0.6169, 0.3853, 0.0528], ["Si", 0.6509, 0.8838, 0.0401], ["Si", 0.1898, 0.0356, 0.9951], ["Si", 0.2903, 0.4835, 0.996], ["Si", 0.8008, 0.963, 0.9861], ["Si", 0.7158, 0.4999, 0.0021], ["Ge", 0.0254, 0.2709, 0.9963], ["Ge", 0.9863, 0.7395, 0.0058], ["Ge", 0.4765, 0.2669, 0.0161], ["Ge", 0.5563, 0.7362, 0.9968], ["O", 0.5484, 0.2768, 0.6492], ["Tm", 0.7459, 0.1022, 0.6065], ["Tm", 0.1758, 0.4206, 0.6296], ["Tm", 0.1149, 0.5604, 0.7123], ["N", 0.2639, 0.2475, 0.7587], ["O", 0.6109, 0.0352, 0.6487], ["N", 0.5242, 0.064, 0.9025], ["O", 0.288, 0.2622, 0.9023], ["Al", 0.9045, 0.6263, 0.7674], ["Al", 0.6559, 0.6299, 0.7272], ["O", 0.2758, 0.4919, 0.5585], ["N", 0.9262, 0.1533, 0.6342], ["N", 0.9955, 0.8545, 0.8701], ["O", 0.5167, 0.4305, 0.5039], ["Tm", 0.6911, 0.3813, 0.7506], ["Al", 0.6168, 0.6227, 0.6391], ["N", 0.7662, 0.6523, 0.6142], ["O", 0.3901, 0.8711, 0.4698], ["N", 0.2494, 0.5393, 0.9471], ["Tm", 0.3737, 0.6912, 0.728], ["N", 0.0819, 0.368, 0.692], ["O", 0.5593, 0.1552, 0.9871], ["Tm", 0.9074, 0.6937, 0.8952], ["O", 0.4483, 0.0941, 0.7973], ["Tm", 0.6189, 0.1681, 0.7004], ["O", 0.1143, 0.3179, 0.5765], ["Tm", 0.1656, 0.9451, 0.8925], ["N", 0.7111, 0.2628, 0.8079], ["O", 0.8018, 0.276, 0.8945], ["Al", 0.41, 0.1781, 0.7505], ["N", 0.766, 0.2928, 0.6958], ["N", 0.0562, 0.2969, 0.836], ["Al", 0.2696, 0.9477, 0.5855], ["O", 0.3112, 0.5082, 0.7274], ["Tm", 0.3507, 0.4118, 0.7855], ["O", 0.3416, 0.5067, 0.6349], ["Al", 0.8919, 0.9781, 0.8895], ["N", 0.0374, 0.5578, 0.8775], ["O", 0.4075, 0.8807, 0.738], ["O", 0.2881, 0.7259, 0.7859], ["N", 0.7754, 0.9964, 0.9335], ["Tm", 0.412, 0.1439, 0.6301], ["O", 0.0358, 0.5532, 0.7859], ["N", 0.597, 0.6332, 0.468], ["O", 0.6724, 0.248, 0.5708], ["N", 0.7133, 0.7272, 0.8772], ["Tm", 0.446, 0.4112, 0.6839], ["Tm", 0.8727, 0.8517, 0.5458], ["O", 0.7335, 0.7897, 0.5061], ["O", 0.7666, 0.3889, 0.9739], ["O", 0.564, 0.8887, 0.8261], ["Tm", 0.3666, 0.7055, 0.9226], ["O", 0.8701, 0.7641, 0.7912], ["O", 0.4245, 0.0912, 0.7027], ["O", 0.0595, 0.4555, 0.5047], ["N", 0.9908, 0.8516, 0.6338], ["Al", 0.6495, 0.6148, 0.9133], ["Tm", 0.6665, 0.1798, 0.9326], ["Al", 0.0525, 0.0884, 0.5256], ["O", 0.5066, 0.7339, 0.6593], ["O", 0.4102, 0.283, 0.5774], ["O", 0.0023, 0.0892, 0.8829], ["N", 0.6251, 0.5187, 0.6871], ["Tm", 0.9452, 0.225, 0.7009], ["Tm", 0.386, 0.6849, 0.6087], ["O", 0.9997, 0.7071, 0.5455], ["Tm", 0.0683, 0.0253, 0.6354], ["Tm", 0.4101, 0.1724, 0.8621], ["Al", 0.4111, 0.4381, 0.5845], ["Al", 0.1973, 0.2529, 0.7043], ["Al", 0.1865, 0.3895, 0.5303], ["O", 0.2052, 0.7153, 0.491], ["O", 0.7574, 0.5658, 0.7691], ["N", 0.1149, 0.1226, 0.4727], ["Al", 0.0872, 0.5285, 0.9331], ["O", 0.4571, 0.3616, 0.84], ["O", 0.727, 0.9576, 0.5674], ["N", 0.216, 0.7482, 0.6867], ["N", 0.1112, 0.1451, 0.9724], ["O", 0.7654, 0.5076, 0.8995], ["N", 0.5073, 0.8235, 0.9489], ["Al", 0.9749, 0.2569, 0.5933], ["O", 0.2966, 0.2794, 0.6612], ["O", 0.3918, 0.3788, 0.9827], ["O", 0.5225, 0.057, 0.4934], ["N", 0.0087, 0.3777, 0.9465], ["O", 0.2366, 0.4971, 0.8323], ["N", 0.5093, 0.3083, 0.7419], ["Al", 0.0792, 0.4552, 0.8329], ["Tm", 0.1432, 0.1436, 0.797], ["Tm", 0.1046, 0.2418, 0.9036], ["O", 0.8921, 0.8503, 0.9813], ["O", 0.545, 0.6627, 0.765], ["O", 0.4137, 0.0039, 0.5749], ["Tm", 0.5553, 0.9131, 0.5408], ["O", 0.9576, 0.1092, 0.7779], ["O", 0.708, 0.7704, 0.7095], ["Tm", 0.8083, 0.3295, 0.5279], ["O", 0.1397, 0.0319, 0.5677], ["Tm", 0.244, 0.9415, 0.7098], ["N", 0.5482, 0.5189, 0.5979], ["O", 0.2763, 0.2999, 0.4965], ["Tm", 0.3604, 0.8963, 0.8095], ["O", 0.1564, 0.9463, 0.7782], ["O", 0.5047, 0.7457, 0.5608], ["O", 0.687, 0.2395, 0.4846], ["O", 0.2584, 0.9639, 0.9555], ["O", 0.1196, 0.1092, 0.6996], ["O", 0.8012, 0.007, 0.8423], ["O", 0.6638, 0.0153, 0.7406], ["O", 0.2645, 0.9969, 0.6403], ["N", 0.2251, 0.7869, 0.5868], ["Tm", 0.4469, 0.0087, 0.9616], ["Tm", 0.6787, 0.7435, 0.8089], ["Tm", 0.9135, 0.5663, 0.5812], ["N", 0.2831, 0.8019, 0.8725], ["Tm", 0.6264, 0.8967, 0.8943], ["O", 0.4992, 0.5817, 0.8987], ["Al", 0.1245, 0.7498, 0.6367], ["O", 0.878, 0.3798, 0.5963], ["O", 0.0123, 0.6586, 0.9564], ["O", 0.2529, 0.0601, 0.849], ["Tm", 0.859, 0.745, 0.6666], ["Tm", 0.173, 0.6804, 0.8346], ["O", 0.9728, 0.9615, 0.5012], ["N", 0.6513, 0.6139, 0.9738], ["Tm", 0.6476, 0.3823, 0.8579], ["O", 0.8806, 0.3505, 0.461], ["Al", 0.8518, 0.396, 0.9264], ["Tm", 0.7005, 0.3856, 0.6344], ["Tm", 0.5191, 0.2419, 0.5226], ["Tm", 0.3912, 0.4172, 0.9063], ["Tm", 0.8833, 0.2023, 0.8339], ["Al", 0.1511, 0.7239, 0.5411], ["O", 0.9434, 0.6417, 0.7141], ["O", 0.9369, 0.1827, 0.5446], ["O", 0.0737, 0.5919, 0.6331], ["O", 0.7944, 0.5155, 0.5314], ["Tm", 0.6281, 0.6045, 0.5393], ["Tm", 0.6404, 0.066, 0.8029], ["Tm", 0.5641, 0.9014, 0.6973], ["Tm", 0.9667, 0.9236, 0.8007], ["O", 0.5539, 0.3163, 0.9109]]}, "definitions": "The barrier for holes is the channel's valence edge less the insulator's, and that for electrons is the insulator's conduction edge less the channel's. By our own rule, the glass's valence edge passes over one filled level for every 20 anions, which in oxides usually puts it 0.2 to 0.7 eV under the highest, and with nitrogen can put it further. Its conduction edge passes over up to as many empty levels that are spread over fewer than ten atoms.", "run_times": ["r²SCAN and HSE06 on the channel's crystal in our DFT code (8 atoms): 227 s on 16 vCPUs (AMD EPYC).", "melt, quench and vibrations of the glass with PET-MAD, 6 runs (106 atoms): 1,789 to 2,173 s each on 4 vCPUs (AMD EPYC).", "r²SCAN relaxation of the glass in our DFT code, 6 runs (106 atoms): 152 to 330 s each on 16 vCPUs (AMD EPYC, Intel Xeon).", "levels of the glass in our DFT code, once with HSE06 and twice with dielectric-dependent PBE0, 6 runs (106 atoms): 190 to 588 s each on 16 vCPUs (AMD EPYC, Intel Xeon).", "melt and quench of the insulator on the channel with PET-MAD, 10 runs (231 atoms): 570 to 1,096 s each on 16 vCPUs (AMD EPYC, Intel Xeon).", "r²SCAN relaxation of the stack in our DFT code, 10 runs (231 atoms): 243 to 454 s each on 16 vCPUs (AMD EPYC)."]}